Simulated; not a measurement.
{"formula": "CsFe2F6", "space_group": "Pnma", "property": "band gap and magnetic moments under pressure", "method": {"name": "r²SCAN+U (U = 2.5 eV on Fe), from cells of slightly less and more volume with the shape and atoms relaxed, at 0 K", "program": "dft", "known_error": "In our tests of r²SCAN on nine mostly stiff crystals without moments, the gap's dE/d ln V was on average 1.0 eV from the measured one and its dE/dP 7 meV per GPa, though a soft crystal's error per GPa can be many times that, and those tests say nothing of a magnet's slopes."}, "notes": ["The remaining notes are on the crystal's structure and ground state.", "In our tests on five chlorides and bromides, the gap in r²SCAN with a U was up to 1.5 eV too narrow. We have tested no fluoride, whose gap may be several eV too narrow.", "r²SCAN+U can choose the wrong magnetic order, or give one to a crystal that really has none."], "caution": "Some of these results are doubtful; see the notes after them.", "values": {"gap_slope_with_pressure_meV_per_GPa": -8.1, "gap_slope_with_log_volume_eV": 0.32, "least_direct_gap_slope_with_log_volume_eV": 0.32, "log_moment_slope_with_log_volume": 0.01, "hydrostatic_bulk_modulus_GPa": 39.3}, "structure": {"cell": {"a": 7.196, "b": 7.512, "c": 10.401}, "sites": [["Cs", "4c", 0.0132, 0.25, 0.373], ["Fe", "4a", 0, 0, 0], ["Fe", "4c", 0.2161, 0.25, 0.7355], ["F", "4c", 0.0497, 0.25, 0.0438], ["F", "4c", 0.4538, 0.25, 0.8303], ["F", "8d", 0.142, 0.0213, 0.8442], ["F", "8d", 0.2244, 0.5611, 0.0911]], "relaxed_in": "r²SCAN+U (U = 2.5 eV on Fe)", "starting_structure": "a measured one from the Crystallography Open Database"}, "ground_state": {"method": "r²SCAN+U", "program": "dft", "energy_above_hull_meV_per_atom": 0, "band_gap_eV": 0.83, "magnetic_order": "antiferromagnetic"}, "notes_on_the_results": {"notes": ["With 2% less and more volume (steps of 0.02 in ln V), and the shape and atoms relaxed, in the same magnetic order, the pressure changes by +0.84 and −0.73 GPa, which is a bulk modulus of 39.3 GPa. Each 1% of volume changes a by 0.45%, b by 0.17% and c by 0.39%.", "The r²SCAN+U gap changes by −7 meV when squeezed and by +5 meV when stretched, so dE/d ln V is 0.32 eV and dE/dP is −8.1 meV per GPa.", "The gap stays direct, so the least direct gap has nearly the same slope.", "The integral of the spin density's size, which is 0.97 μB per atom, changes by −0.02% when squeezed and by +0.02% when stretched, so d ln m/d ln V is 0.01.", "A slope of under 1 eV in the volume is within the method's error, so even its sign is unsure."]}, "run_times": {"this_property": ["r²SCAN+U relaxation in a fixed cell, 6 runs (36 atoms, 72 k-points, spin-polarised): from 2.7 min (1 step) to 14 min (8 steps) on 16 vCPUs, summing to 45 min.", "r²SCAN+U single point with band energies, 3 runs (36 atoms, 72 k-points, bands at 39 k-points, spin-polarised): 81 s to 2.4 min each on 16 vCPUs, summing to 5.8 min.", "Together these used 13 vCPU-hours."]}}